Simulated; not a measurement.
{"formula": "AgHgCl4", "space_group": "P2_1/c", "property": "Bader charges", "method": {"name": "r²SCAN+rVV10, with Bader's analysis of the density", "program": "our DFT code", "known_error": "In our tests on over 100 crystals, our DFT code's and VASP's mean charges of an element differed by 0.01 e in the median, and by about 0.3 e at most, in perchlorates, where our DFT code's match a calculation with all the electrons."}, "notes": ["A Bader charge is not an oxidation state: in a salt it's usually smaller, and in an alloy it also counts how the atoms share the space.", "Our own script averages the atoms' charges, and gives any maximum of the density on a bond between two like atoms of a non-metal or metalloid to those atoms.", "The values leave out spin–orbit coupling.", "The remaining notes are on the crystal's structure and ground state.", "Without a U, the gap in r²SCAN+rVV10 of a compound with moments on an open d shell can be several times too narrow.", "r²SCAN+rVV10 can choose the wrong magnetic order, or give one to a crystal that really has none."], "caution": "The crystal's structure or ground state is in some doubt; see the notes after the results.", "values": {"mean_charges_e": {"Ag": 0.84, "Hg": 0.89, "Cl": -0.43}, "mean_basin_volumes_Å3": {"Ag": 17.6, "Hg": 21.4, "Cl": 28.3}}, "structure": {"cell": {"a": 7.209, "b": 3.711, "c": 12.933, "beta": 118.3}, "sites": [["Ag", "2a", 0, 0, 0], ["Hg", "2d", 0.5, 0, 0.5], ["Cl", "4e", 0.015, 0.0018, 0.3751], ["Cl", "4e", 0.4693, 0.5993, 0.6329]], "relaxed_in": "r²SCAN+rVV10", "starting_structure": "a calculated one from the Alexandria database"}, "ground_state": {"method": "r²SCAN+rVV10", "program": "our DFT code", "energy_above_hull_meV_per_atom": 25, "magnetic_order": "antiferromagnetic"}, "notes_on_the_results": {"notes": ["The remaining notes are on the crystal's structure and ground state.", "A non-collinear magnetic order, of which none was calculated, is likely to be lower."]}, "run_times": {"this_property": ["Our DFT code, r²SCAN+rVV10 single point with Bader charges (12 atoms, 140 k-points, spin-polarised): 1.8 min on 16 vCPUs (Intel Xeon)."]}}